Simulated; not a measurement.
{"formula": "BaPt", "space_group": "P6_3/mmc", "property": "surface energy and work function", "of": {"face": "(1 0 -1 1)", "termination": "half a plane of Pt, with Ba at 1.43 Å beneath it as cut"}, "method": {"name": "r²SCAN on a slab", "program": "dft", "known_error": "In our r²SCAN tests, work functions were 0.2 eV too low on average and up to 0.7 (37 faces of 16 crystals), and five elements' mean surface energies within 21% of measurement; compounds' are untested."}, "notes": ["Those differ slightly, which adds to the error of any difference between the runs, and can by itself fail a check.", "The surface stress is rough: in our test on one face of a metal, it went from 0.8 to 1.9 N/m with the mesh and the thickness.", "The cut leaves half of one plane on each side, and a face that ends in a whole plane can have very different values.", "The cut breaks 14.0 Ba–Pt (3.24 Å), 8.4 Ba–Ba (4.01 Å) and 2.8 Pt–Pt (2.73 Å) bonds per nm², for the two new faces together.", "The slab is bare and stoichiometric. A learned potential (PET-OMat) chose its cut and starting positions, from which r²SCAN relaxed it. A reconstruction may have been missed, and no other thickness was tried.", "The values leave out spin–orbit coupling."], "caution": "The crystal's structure or ground state is in some doubt; see the notes after the results.", "structure": {"cell": {"a": 5.082, "c": 5.452}, "sites": [["Ba", "2c", "1/3", "2/3", 0.25], ["Pt", "2a", 0, 0, 0]], "relaxed_in": "r²SCAN", "starting_structure": "a measured one from the Crystallography Open Database", "slab": {"atoms": 40, "thickness_A": 17.1, "surface_cell": {"a": 7.45, "b": 10.16, "gamma": 109.9}}}, "values": {"surface_energy_J_per_m2": 0.74, "work_function_eV": 2.74, "tensile_surface_stress_averaged_over_directions_N_per_m": 0.1, "outer_atoms_move_out_from_slab_middle_A": {"Pt": -0.49}}, "ground_state": {"method": "r²SCAN", "program": "dft", "energy_above_hull_meV_per_atom": 0, "magnetic_order": "none"}, "notes_on_the_results": {"notes": ["Another cut of this face gives 0.77 J/m², as the mean of its two sides.", "The remaining notes are on the crystal's structure and ground state.", "Learned potentials relaxed some other structures of this formula and put them higher, and DFT didn't calculate them, so one may still be lower."]}, "run_times": {"this_property": ["The learned potential PET-OMat, first guess at the structure, which DFT may not use (4 atoms): 10 s on 4 vCPUs (AMD EPYC).", "The learned potential PET-OMat, screening and relaxations of candidate slabs, 3 runs (at most 112 atoms): from 24 s (1 face) to 84 s (13 faces) on 16 vCPUs (Intel Xeon), summing to 2.4 min.", "r²SCAN relaxation in a fixed cell, 5 runs (cell with vacuum, 4 steps): from 21 s (16 atoms, 56 k-points) to 62 s (40 atoms, 20 k-points) on 16 vCPUs (AMD EPYC), summing to 3.5 min.", "r²SCAN single point (16 atoms, 110 k-points, cell with vacuum): 35 s on 16 vCPUs (AMD EPYC).", "r²SCAN single point, 4 runs: from 19 s (4 atoms, 1,452 k-points) to 2.8 min (4 atoms, 2,299 k-points) on 4 vCPUs (AMD EPYC), summing to 5.1 min.", "r²SCAN single point, 5 runs: from 17 s (8 atoms, 924 k-points) to 1.8 min (40 atoms, 48 k-points, cell with vacuum) on 16 vCPUs (AMD EPYC), summing to 5.2 min.", "Together these used 3.5 vCPU-hours.", "These runs were for 5 cuts of its faces together."]}}